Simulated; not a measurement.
{"formula": "Ti2CoAs", "space_group": "P2_1/m", "property": "altermagnetism and spin splitting", "method": {"name": "r²SCAN", "program": "dft", "known_error": "Its classing of a given order agreed with a second analysis for all 137 antiferromagnets in our tests, so it is as sure as the calculated order and structure."}, "notes": ["The remaining notes are on the crystal's structure and ground state.", "r²SCAN puts the magnetic metals Cr, Fe and Co too low in energy beside many of their compounds, so one that has been made can seem unstable, most of all where that element is among its competing phases."], "caution": "The crystal's structure or ground state is in some doubt; see the notes after the results.", "structure": {"cell": {"a": 5.013, "b": 3.542, "c": 7.044, "beta": 109.05}, "sites": [["Ti", "2e", 0.1866, 0.25, 0.4112], ["Ti", "2e", 0.7445, 0.25, 0.9414], ["Co", "2e", 0.1206, 0.25, 0.7923], ["As", "2e", 0.6216, 0.25, 0.2905]], "relaxed_in": "r²SCAN", "starting_structure": "a calculated one from the Alexandria database"}, "values": {"is_altermagnet": false, "largest_spin_moment_within_a_sphere_μB": 0.39}, "ground_state": {"method": "r²SCAN", "program": "dft", "energy_above_hull_meV_per_atom": 113, "magnetic_order": "antiferromagnetic", "kind_of_order_is_decided_in_this_method": false}, "notes_on_the_results": {"notes": ["In the calculated order, spins are opposed in all of the Co–Co pairs at 3.54 Å and in half at 3.93 Å. The real crystal's pattern can be another.", "It isn't an altermagnet, since a translation takes one spin's atoms to the other's, which makes the two spins' bands the same at every k-point. None of the orders that were searched is one.", "The remaining notes are on the crystal's structure and ground state.", "The magnetic order is undecided, since the lowest states are too close to rank with confidence. DFT often gives a metal weak moments that the real one lacks, so this one's may not be real."]}}